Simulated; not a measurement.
{"formula": "NbIrSi", "space_group": "Pnma", "property": "surface energy and work function", "of": {"face": "(2 1 0)", "termination": "Si, with Nb at 0.21 Å beneath it as cut"}, "method": {"name": "r²SCAN on a slab", "program": "dft", "known_error": "In our r²SCAN tests, work functions were 0.2 eV too low on average and up to 0.7 (37 faces of 16 crystals), and five elements' mean surface energies within 21% of measurement; compounds' are untested."}, "notes": ["The surface stress is rough: in our test on one face of a metal, it went from 0.8 to 1.9 N/m with the mesh and the thickness.", "The slab is bare and stoichiometric. A learned potential (PET-OMat) chose its cut and starting positions, from which r²SCAN relaxed it. A reconstruction may have been missed, and no other thickness was tried.", "The values leave out spin–orbit coupling."], "structure": {"cell": {"a": 6.437, "b": 3.788, "c": 7.283}, "sites": [["Nb", "4c", 0.0237, 0.25, 0.1719], ["Ir", "4c", 0.1453, 0.25, 0.564], ["Si", "4c", 0.2703, 0.25, 0.8757]], "relaxed_in": "r²SCAN", "starting_structure": "a measured one from the Crystallography Open Database", "slab": {"atoms": 60, "thickness_A": 12.3, "surface_cell": {"a": 7.28, "b": 9.94, "gamma": 90.0}}}, "values": {"surface_energy_J_per_m2": 2.45, "work_function_eV": 4.71, "tensile_surface_stress_averaged_over_directions_N_per_m": 3.5, "outer_atoms_move_out_from_slab_middle_A": {"Si": 0.01}}, "ground_state": {"method": "r²SCAN", "program": "dft", "energy_above_hull_meV_per_atom": 0, "magnetic_order": "none"}, "notes_on_the_results": {"notes": ["The cut breaks 16.6 Nb–Ir (2.91 to 2.98 Å), 11.0 Ir–Si (2.40 to 2.45 Å), 11.0 Nb–Si (2.70 to 2.75 Å), 8.3 Nb–Nb (3.15 to 3.41 Å) and 2.8 Ir–Ir (2.82 Å) bonds per nm², for the two new faces together."]}, "run_times": {"this_property": ["The learned potential PET-OMat, first guess at the structure, which DFT may not use (12 atoms): 12 s on 4 vCPUs (AMD EPYC).", "The learned potential PET-OMat, screening and relaxations of candidate slabs, 3 runs (at most 112 atoms): from 41 s (1 face) to 2.1 min (13 faces) on 16 vCPUs (Intel Xeon), summing to 3.6 min.", "r²SCAN relaxation in a fixed cell, 3 runs (cell with vacuum): from 37 s (24 atoms, 50 k-points, 8 steps) to 75 s (60 atoms, 20 k-points, 6 steps) on 16 vCPUs (AMD EPYC), summing to 2.6 min.", "r²SCAN single point, 6 runs: from 14 s (12 atoms, 1,215 k-points) to 79 s (60 atoms, 48 k-points, cell with vacuum) on 16 vCPUs (AMD EPYC), summing to 3.4 min.", "Together these used 2.6 vCPU-hours.", "These runs were for 3 cuts of its faces together."]}}